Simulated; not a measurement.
{"formula": "Cs4CdU3O12", "space_group": "Im-3m", "property": "band gap", "method": {"name": "HSE06, without phonons or spin–orbit coupling, but for the values that name the coupling", "program": "dft", "known_error": "In our three tests on gaps that end in an empty f level, HSE06 without spin–orbit coupling lay 0 to 1.1 eV above the measured optical gap."}, "notes": ["Whether the gap is direct is left open, since the calculated cell is nearly 4 copies of a smaller one, whose bands it folds together.", "The change that spin–orbit coupling makes to the gap is from HSE06 made self-consistent with it."], "structure": {"cell": {"a": 8.788}, "sites": [["Cs", "8c", 0.25, 0.25, 0.25], ["Cd", "2a", 0, 0, 0], ["U", "6b", 0, 0.5, 0.5], ["O", "12d", 0.25, 0, 0.5], ["O", "12e", 0.2776, 0, 0]], "relaxed_in": "r²SCAN", "starting_structure": "a calculated one from the Alexandria database"}, "values": {"band_gap_eV": 3.63, "gap_type": null, "least_direct_gap_eV": null, "band_gap_with_spin_orbit_eV": 2.93}, "ground_state": {"method": "r²SCAN", "program": "dft", "energy_above_hull_meV_per_atom": 30, "band_gap_eV": 2.1, "band_gap_with_spin_orbit_eV": 1.59, "magnetic_order": "none"}, "run_times": {"this_property": ["HSE06 single point with band energies, 2 runs (20 atoms, 3×3×3 k-mesh): 54 s (bands at 2 k-points) and 96 s (bands at 3 k-points) on 16 vCPUs (Intel Xeon).", "HSE06+SOC single point with band energies (20 atoms, 3×3×3 k-mesh, bands at 2 k-points): 5.0 min on 32 vCPUs (Intel Xeon).", "Together these used 3.4 vCPU-hours."]}}